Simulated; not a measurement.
{"material": "amorphous SiO₂/largely crystalline HfO₂ with an oxide layer of 50% Ga and 50% Sn", "family": "dipole layers between amorphous silica and largely crystalline hafnia", "design": {"dopant": "Sn", "codopant": "Ga", "share": 50}, "added_cations_1e14_per_cm2": {"Ga": 3.63, "Sn": 3.63}, "method": "Learned potentials made this structure. NEP89 quenched the two films, and PET-MAD relaxed them, and then, with every mass set to 25 u, melted the middle of the stack at 5000 K, held it at 3200 K for 4.5 ps, cooled it to 1400 K in 9 ps and then to 100 K, and relaxed it. r²SCAN at 500 eV (PAW, Γ point, dipole correction) then relaxed it for up to 12 steps, towards 0.12 eV/Å. Atoms tagged 0 stayed where the potentials put them, and those tagged 2 moved as one body. The undoped stacks' and crystalline oxides' values were calculated beforehand in the DFT code, with the same PAW files. A threshold shift is the vacuum step of a blank, which is the same stack with a layer of HfO₂, less this stack's.", "check_against_measurements": "This method missed its check: for six elements, differences between mean shifts were 0.32 V off, where 0.25 was allowed and predicting no change gives 0.44. That supports a large change's direction, and not its size. The other quantities are unchecked. No measured shift was compared for Ga. No measured shift was compared for Sn.", "limits": "There is no silicon channel, gate metal or fixed charge, and the layer was put at the interface by hand. The potentials have no explicit long-range electrostatics. PET-MAD's energies favour large dipoles more than r²SCAN's do, so it probably exaggerates differences between layers. The slab's free faces can set its gap. The melt's height is fixed by an assumed volume for each oxide, which the added thickness mostly repeats.", "note": "This is one small glass. Its step scatters from glass to glass by 0.6 to 1.2 V, depending on the layer, so only the mean of many is a prediction. A state's shares are as the DFT code divides it among the atoms, and another division would give other shares.", "zero_of_the_shifts": "The blank only adds HfO₂ to HfO₂, which should shift nothing, yet its vacuum step lies 0.26 ± 0.05 V from that of the stack with no layer, for an unknown cause. So the zero of these shifts is unsure by about that much, and those from the blank were mostly more negative than the measured ones.", "threshold_shift_of_all_cells_V": {"mean": 0.035, "standard_error": 0.071, "cells": 122, "mean_from_the_stack_with_no_layer": 0.296}, "r2SCAN": {"vacuum_step_hafnia_less_silica_eV": 0.045, "slab_gap_eV": 2.903, "highest_filled_state_shares": {"O": 0.95, "Si": 0.0, "Hf": 0.05, "Sn": 0.0, "Ga": 0.0}, "lowest_empty_state_shares": {"O": 0.57, "Si": 0.1, "Hf": 0.0, "Sn": 0.29, "Ga": 0.03}, "threshold_shift_V": -0.793, "largest_force_left_eV_per_angstrom": 0.087, "dopants": {"Ga": {"effective_coordination_number": 4.09, "oxygen_bond_angstrom": 1.847, "share_of_its_oxygens_on_Si": 0.53, "share_of_its_oxygens_on_Hf": 0.47}, "Sn": {"effective_coordination_number": 4.98, "oxygen_bond_angstrom": 2.023, "share_of_its_oxygens_on_Si": 0.38, "share_of_its_oxygens_on_Hf": 0.67}}, "Si_O_Si_bridges": 39, "oxygens_on_one_Si": 17, "O_O_bonds": 0}, "structure_from_the_learned_potentials": {"cell_angstrom": [10.5, 10.5, 29.0], "elements": "O Si Si O Si Si O O O O O O O O Si Si O Si O O Si O Si O O O O O O O O O Si Si Si Si O Si O O O O O O O O O Si Si Si O O Si O Si Si Si O O Si O Si O O O O O O O O Si O O O O Hf O Hf Hf O O Hf O O Hf O O O O O O O O O Hf O O O O Hf Hf O Hf Hf Hf O O Hf O Hf O O Hf Hf Hf O Hf O Hf Hf O Hf O O O O O O O O O O O O Hf O O Hf O O Hf Hf O O O O Sn O O Sn O Ga O O O O O Sn Ga O O O Ga O Ga Sn", "tags": "0011110101001001111010101000011110000011100111111000010001011110000010012121122121112112222211121212122112222122222112121111111221211112222112121111111111111111111111", "positions_angstrom": [[3.792, 8.636, 7.778], [7.759, 6.128, 6.045], [8.695, 1.099, 8.911], [4.876, 9.929, 12.167], [10.247, 8.908, 8.904], [1.899, 9.624, 11.007], [2.529, 9.743, 5.849], [3.8, 5.362, 9.999], [0.84, 8.974, 7.652], [9.643, 7.402, 9.07], [9.82, 1.981, 8.18], [0.315, 0.647, 6.16], [0.491, 9.506, 10.185], [5.934, 2.507, 5.754], [5.158, 8.145, 8.519], [7.962, 9.403, 13.293], [8.488, 2.054, 10.187], [3.077, 1.381, 9.151], [5.602, 1.955, 13.134], [5.305, 6.587, 8.137], [0.558, 9.097, 13.659], [7.894, 6.068, 7.656], [5.792, 5.879, 13.189], [7.062, 10.428, 5.709], [5.696, 2.671, 10.473], [6.581, 5.103, 5.597], [7.075, 1.338, 7.907], [5.059, 8.904, 5.471], [7.426, 7.683, 5.636], [5.338, 8.382, 10.098], [0.337, 3.425, 10.787], [6.448, 0.203, 10.078], [9.219, 3.505, 10.757], [0.003, 4.905, 6.184], [1.467, 10.311, 6.933], [2.9, 5.617, 5.978], [6.392, 8.9, 7.776], [5.436, 4.038, 6.062], [5.18, 5.702, 14.737], [7.371, 6.137, 13.222], [9.5, 8.882, 13.308], [0.161, 3.307, 6.03], [8.515, 2.015, 5.858], [3.481, 2.948, 12.021], [2.661, 3.518, 17.915], [2.636, 8.222, 10.784], [2.755, 2.934, 9.337], [1.28, 6.011, 13.602], [5.92, 1.516, 9.376], [7.073, 1.446, 6.288], [10.377, 5.223, 7.783], [4.625, 1.343, 8.486], [3.629, 8.592, 6.142], [8.81, 4.821, 9.82], [6.535, 8.962, 6.138], [9.963, 1.967, 6.56], [4.356, 5.309, 8.402], [4.861, 6.975, 12.474], [9.2, 5.596, 5.463], [5.094, 3.016, 12.003], [2.797, 0.391, 10.422], [6.002, 9.501, 11.126], [9.009, 10.035, 8.721], [1.372, 5.433, 5.51], [4.016, 4.548, 5.391], [2.956, 5.472, 7.603], [5.168, 4.098, 7.677], [2.117, 0.875, 8.007], [1.395, 9.925, 12.524], [3.246, 7.139, 5.57], [9.157, 5.873, 8.635], [6.893, 8.533, 14.115], [4.437, 7.386, 23.609], [5.591, 4.476, 12.377], [0.94, 10.2, 23.564], [6.162, 10.052, 19.44], [4.373, 9.424, 19.978], [0.939, 3.58, 22.074], [4.44, 8.832, 22.087], [8.183, 1.63, 16.406], [6.191, 4.995, 21.593], [6.032, 5.255, 19.521], [6.711, 4.017, 17.9], [5.468, 2.887, 15.992], [4.438, 3.579, 22.077], [7.68, 3.9, 14.862], [6.25, 1.44, 18.707], [6.191, 10.245, 21.603], [0.938, 4.946, 23.549], [7.937, 10.199, 23.564], [7.941, 4.946, 23.549], [2.689, 4.994, 21.593], [7.958, 3.691, 20.01], [7.73, 6.297, 19.387], [2.575, 10.222, 19.45], [7.936, 2.142, 23.605], [2.09, 5.638, 12.107], [7.936, 7.386, 23.608], [8.548, 3.58, 12.186], [6.188, 6.242, 23.179], [6.953, 1.838, 14.83], [4.437, 2.14, 23.607], [0.939, 8.833, 22.09], [9.665, 0.104, 16.656], [2.9, 5.089, 19.318], [2.69, 2.465, 21.792], [9.689, 7.719, 21.798], [7.939, 8.833, 22.088], [9.688, 10.246, 21.608], [8.049, 2.429, 18.315], [6.188, 7.719, 21.796], [2.688, 10.246, 21.605], [9.688, 6.24, 23.179], [9.687, 0.998, 23.188], [2.688, 6.241, 23.179], [0.946, 1.374, 16.649], [9.5, 5.1, 19.508], [0.939, 2.142, 23.604], [0.856, 2.556, 18.307], [6.188, 0.994, 23.186], [9.584, 1.165, 18.456], [3.478, 6.387, 16.179], [3.65, 0.927, 17.711], [2.205, 9.276, 17.605], [0.953, 4.243, 19.83], [4.251, 8.144, 15.821], [9.646, 3.764, 17.996], [9.688, 2.467, 21.794], [4.443, 10.198, 23.561], [5.701, 0.206, 15.265], [4.44, 4.945, 23.55], [6.137, 8.774, 17.952], [4.623, 5.185, 17.329], [1.566, 1.381, 19.645], [8.27, 7.95, 18.13], [9.689, 4.994, 21.592], [6.187, 2.466, 21.793], [7.937, 3.581, 22.075], [2.689, 7.72, 21.797], [4.526, 3.684, 19.756], [4.609, 2.705, 17.788], [2.688, 0.996, 23.187], [7.855, 9.046, 19.85], [0.939, 7.386, 23.608], [10.053, 8.999, 17.755], [7.445, 9.166, 11.747], [6.432, 4.931, 16.116], [3.049, 0.633, 14.413], [10.032, 6.716, 18.517], [2.225, 3.958, 10.912], [1.256, 7.631, 13.647], [0.991, 7.914, 18.315], [7.183, 6.772, 16.622], [8.001, 0.468, 13.78], [8.069, 9.371, 16.496], [2.244, 6.493, 17.892], [2.257, 5.618, 14.828], [6.188, 8.744, 15.922], [8.606, 4.842, 13.484], [1.266, 8.781, 19.946], [10.357, 5.318, 13.634], [4.425, 6.307, 19.78], [4.66, 0.344, 13.704], [0.628, 9.803, 15.147], [3.512, 6.785, 11.339], [2.455, 0.099, 16.15]]}, "structure_after_r2SCAN": {"cell_angstrom": [10.5, 10.5, 29.0], "elements": "O Si Si O Si Si O O O O O O O O Si Si O Si O O Si O Si O O O O O O O O O Si Si Si Si O Si O O O O O O O O O Si Si Si O O Si O Si Si Si O O Si O Si O O O O O O O O Si O O O O Hf O Hf Hf O O Hf O O Hf O O O O O O O O O Hf O O O O Hf Hf O Hf Hf Hf O O Hf O Hf O O Hf Hf Hf O Hf O Hf Hf O Hf O O O O O O O O O O O O Hf O O Hf O O Hf Hf O O O O Sn O O Sn O Ga O O O O O Sn Ga O O O Ga O Ga Sn", "tags": "0011110101001001111010101000011110000011100111111000010001011110000010012121122121112112222211121212122112222122222112121111111221211112222112121111111111111111111111", "positions_angstrom": [[3.792, 8.636, 7.778], [7.759, 6.128, 6.045], [8.764, 1.082, 8.991], [5.192, 9.899, 12.128], [10.302, 8.879, 8.938], [2.072, 9.55, 10.95], [2.529, 9.743, 5.849], [3.877, 5.33, 9.996], [0.84, 8.974, 7.652], [9.655, 7.393, 9.075], [9.82, 1.981, 8.18], [0.315, 0.647, 6.16], [0.626, 9.417, 10.193], [5.934, 2.507, 5.754], [5.158, 8.145, 8.519], [8.308, 9.366, 13.088], [8.659, 2.038, 10.262], [3.105, 1.364, 9.136], [5.94, 1.959, 13.056], [5.305, 6.587, 8.137], [0.874, 9.053, 13.591], [7.894, 6.068, 7.656], [6.099, 5.834, 13.07], [7.062, 10.428, 5.709], [5.849, 2.643, 10.392], [6.581, 5.103, 5.597], [7.075, 1.338, 7.907], [5.059, 8.904, 5.471], [7.426, 7.683, 5.636], [5.462, 8.367, 10.076], [0.508, 3.516, 10.737], [6.607, 0.187, 9.991], [9.387, 3.514, 10.751], [0.003, 4.905, 6.184], [1.467, 10.311, 6.933], [2.9, 5.617, 5.978], [6.392, 8.9, 7.776], [5.436, 4.038, 6.062], [5.568, 5.617, 14.632], [7.676, 6.094, 13.041], [9.836, 8.824, 13.162], [0.161, 3.307, 6.03], [8.515, 2.015, 5.858], [3.709, 2.896, 12.005], [3.288, 3.363, 17.816], [2.807, 8.147, 10.718], [2.802, 2.913, 9.342], [1.613, 5.993, 13.637], [5.963, 1.471, 9.311], [7.073, 1.446, 6.288], [10.377, 5.223, 7.783], [4.625, 1.343, 8.486], [3.629, 8.592, 6.142], [8.866, 4.797, 9.817], [6.535, 8.962, 6.138], [9.963, 1.967, 6.56], [4.356, 5.309, 8.402], [5.134, 6.943, 12.413], [9.2, 5.596, 5.463], [5.328, 2.983, 11.951], [2.935, 0.32, 10.36], [6.254, 9.453, 11.045], [9.09, 10.03, 8.783], [1.372, 5.433, 5.51], [4.016, 4.548, 5.391], [2.956, 5.472, 7.603], [5.168, 4.098, 7.677], [2.117, 0.875, 8.007], [1.673, 9.909, 12.466], [3.246, 7.139, 5.57], [9.157, 5.873, 8.635], [7.246, 8.512, 13.929], [5.127, 7.265, 23.462], [5.828, 4.463, 12.23], [1.629, 10.079, 23.417], [6.82, 9.977, 19.322], [5.047, 9.311, 19.826], [1.629, 3.459, 21.927], [5.129, 8.711, 21.94], [8.746, 1.549, 16.2], [6.881, 4.874, 21.445], [6.692, 5.154, 19.422], [7.26, 3.946, 17.76], [5.97, 2.813, 15.869], [5.128, 3.458, 21.929], [8.123, 3.887, 14.804], [6.876, 1.356, 18.564], [6.881, 10.124, 21.455], [1.628, 4.825, 23.402], [8.626, 10.078, 23.416], [8.631, 4.826, 23.402], [3.379, 4.873, 21.446], [8.62, 3.602, 19.846], [8.378, 6.192, 19.198], [3.232, 10.091, 19.32], [8.626, 2.021, 23.458], [2.366, 5.593, 12.142], [8.626, 7.266, 23.46], [8.814, 3.561, 12.219], [6.878, 6.121, 23.032], [7.457, 1.815, 14.684], [5.126, 2.019, 23.46], [1.629, 8.713, 21.942], [10.211, 0.019, 16.552], [3.565, 4.988, 19.182], [3.379, 2.344, 21.644], [10.379, 7.598, 21.65], [8.628, 8.712, 21.941], [10.377, 10.125, 21.46], [8.652, 2.393, 18.125], [6.878, 7.598, 21.649], [3.378, 10.125, 21.457], [10.378, 6.12, 23.032], [10.377, 0.877, 23.041], [3.378, 6.12, 23.032], [1.53, 1.269, 16.56], [10.159, 5.009, 19.353], [1.628, 2.021, 23.456], [1.469, 2.452, 18.215], [6.878, 0.874, 23.039], [10.127, 1.105, 18.334], [3.987, 6.366, 16.083], [4.263, 0.763, 17.608], [2.762, 9.143, 17.462], [1.604, 4.133, 19.684], [4.791, 8.112, 15.743], [10.275, 3.687, 17.837], [10.377, 2.346, 21.646], [5.132, 10.077, 23.414], [6.227, 0.183, 15.193], [5.129, 4.824, 23.402], [6.788, 8.721, 17.816], [5.119, 5.127, 17.198], [2.176, 1.226, 19.503], [8.858, 7.85, 17.975], [10.379, 4.873, 21.444], [6.876, 2.345, 21.646], [8.627, 3.46, 21.927], [3.379, 7.599, 21.65], [5.189, 3.581, 19.613], [5.211, 2.558, 17.691], [3.378, 0.876, 23.04], [8.495, 8.928, 19.693], [1.628, 7.265, 23.461], [10.604, 8.948, 17.698], [7.745, 9.104, 11.546], [6.861, 4.888, 16.019], [3.498, 0.523, 14.318], [10.638, 6.598, 18.288], [2.42, 3.932, 10.951], [1.598, 7.607, 13.584], [1.55, 7.826, 18.198], [7.677, 6.706, 16.42], [8.346, 0.445, 13.492], [8.67, 9.246, 16.268], [2.843, 6.408, 17.822], [2.628, 5.637, 14.829], [6.738, 8.684, 15.804], [8.95, 4.879, 13.451], [1.931, 8.643, 19.814], [10.686, 5.313, 13.691], [5.089, 6.202, 19.66], [5.138, 0.304, 13.674], [1.027, 9.748, 15.053], [3.729, 6.768, 11.354], [3.015, 0.004, 16.074]]}, "run_times": ["melt and quench of 2 cells with the learned potential PET-MAD, 64 runs (166 atoms): 2,485 to 5,979 s each on 4 vCPUs (AMD EPYC, Intel Xeon).", "r²SCAN relaxation, 128 runs (166 atoms): 150 to 1,558 s each on 16 vCPUs (AMD EPYC, Intel Xeon).", "HSE06 single point, 4 runs (166 atoms): 434 to 637 s each on 16 vCPUs (AMD EPYC)."]}